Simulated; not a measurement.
{"formula": "Mn3V(PO4)6", "space_group": "R3", "property": "relaxed structure and formation energy", "method": {"name": "r²SCAN", "program": "dft", "known_error": "On oxides and halides in our tests, it missed measured formation enthalpies by 0.07 eV per atom and volumes by 1% on average. Its competing phases and elements may have used any of our builds. Put on one zero, their energies agreed within 0.13 meV per atom in nine of ten, but about one magnetic run in fifty ended in another state."}, "notes": ["A learned potential took the relaxation's first steps, and DFT finished it. No distortion of lower symmetry was looked for, except any that an order of spins or orbitals brings, so the crystal may be unstable against one.", "The hull is built from a list of measured and predicted phases of these elements, in the same method. Most of those were relaxed by a learned potential and then loosely by DFT, which in a few left the potential's cell as it was.", "In our tests the cohesive energies of 22 transition metals missed by 0.4 eV per atom on average, and a compound carries its elements' errors in proportion.", "The states at the Fermi level are averaged over about 0.1 eV.", "A label such as Mn1 counts that element's sites, in the structure's order.", "Without a U, r²SCAN can turn an insulating oxide or halide with moments into a metal.", "r²SCAN can give a metal moments that are too large, or that the real one lacks, and can choose the wrong order."], "caution": "Some of these results are doubtful; see the notes after them.", "structure": {"cell": {"a": 8.127, "c": 21.373}, "sites": [["Mn", "3a", 0, 0, 0], ["Mn", "3a", 0, 0, 0.2143], ["Mn", "3a", 0, 0, 0.5065], ["V", "3a", 0, 0, 0.7213], ["P", "9b", 0.0021, 0.2855, 0.6087], ["P", "9b", 0.0024, 0.7212, 0.111], ["O", "9b", 0.0072, 0.8145, 0.0488], ["O", "9b", 0.0256, 0.1936, 0.9474], ["O", "9b", 0.0816, 0.2158, 0.5561], ["O", "9b", 0.0863, 0.2199, 0.2642], ["O", "9b", 0.1478, 0.48, 0.3368], ["O", "9b", 0.1596, 0.6851, 0.4373], ["O", "9b", 0.198, 0.7462, 0.8309], ["O", "9b", 0.2014, 0.7542, 0.1231]], "relaxed_in": "r²SCAN", "before_relaxation": {"source": "a calculated one from the Alexandria database", "space_group": "R3", "cell": {"a": 8.274, "c": 21.776}, "sites": [["Mn", "3a", 0, 0, 0], ["Mn", "3a", 0, 0, 0.2127], ["Mn", "3a", 0, 0, 0.5064], ["V", "3a", 0, 0, 0.7193], ["P", "9b", 0.001, 0.2859, 0.608], ["P", "9b", 0.002, 0.7209, 0.1099], ["O", "9b", 0.0092, 0.8135, 0.0481], ["O", "9b", 0.027, 0.1966, 0.9469], ["O", "9b", 0.081, 0.219, 0.5556], ["O", "9b", 0.0869, 0.221, 0.2637], ["O", "9b", 0.1488, 0.4788, 0.3352], ["O", "9b", 0.1574, 0.6813, 0.4356], ["O", "9b", 0.197, 0.7473, 0.8292], ["O", "9b", 0.1982, 0.7519, 0.1215]]}}, "values": {"formation_energy_eV_per_atom": -2.168, "energy_above_hull_meV_per_atom": 56, "cohesive_energy_eV_per_atom": 5.19, "band_gap_eV": 0.0, "states_at_fermi_level_per_eV_per_atom": 0.42, "unenhanced_sommerfeld_coefficient_mJ_per_K2_per_mol_of_atoms": 1.0, "density_g_per_cm3": 3.2, "volume_Å3_per_atom": 11.99, "magnetic_order": "ferrimagnetic", "kind_of_order_is_decided_in_this_method": false, "net_moment_μB_per_formula_unit": 2.0, "dimensions_of_bonding": 3, "is_polar": true, "nearest_neighbours_Å": {"P–O": 1.52, "V–O": 1.83, "Mn–O": 1.86}, "neighbours": {"Mn1, Mn2 and Mn3": "6 O at 1.86 to 1.89 Å [MnO₆ octahedron, angles 86 to 96°]", "V": "6 O (3 at 1.83 and 3 at 1.87 Å) [VO₆ octahedron, angles 87 to 93°]", "P1 and P2": "4 O at 1.52 to 1.54 Å", "O1, O2, O3, O4, O7 and O8": "1 P at 1.52 to 1.54 Å and 1 Mn at 1.86 to 1.89 Å (P–O–Mn 137 to 153°)", "O5 and O6": "1 P at 1.54 Å and 1 V at 1.83 to 1.87 Å (P–O–V 143 to 157°)"}, "lowest_mixture_of_other_formulas": [{"formula": "MnP2O7", "space_group": "P-1", "share_of_atoms": 0.735, "formation_energy_eV_per_atom": -2.223, "structure_is_from": "the Materials Project"}, {"formula": "VO(PO4)", "space_group": "P4/n", "share_of_atoms": 0.206, "formation_energy_eV_per_atom": -2.433, "structure_is_from": "the Materials Project"}, {"formula": "MnO2", "space_group": "P4_2/mnm", "share_of_atoms": 0.044, "formation_energy_eV_per_atom": -2.008, "structure_is_from": "the Materials Project"}, {"formula": "O2", "space_group": "C2/m", "share_of_atoms": 0.015, "formation_energy_eV_per_atom": -0.028, "structure_is_from": "the Materials Project"}], "energy_above_that_mixture_meV_per_atom": 56}, "notes_on_the_results": {"notes": ["Through its 6 O, each Mn shares corners with 6 P. Through its 6 O, V shares corners with 6 P. Through its 4 O, each P shares corners with 3 Mn and 1 V.", "The formation energy is relative to antiferromagnetic δ-Mn (lower in r²SCAN than its usual form), bcc V, black P (measured enthalpies usually start from red P or else from white P, which lies higher) and O₂ molecules.", "No other structure of this formula was found to lie lower.", "The magnetic order is undecided, since the lowest states are too close to rank with confidence.", "The starting structure's symmetry leaves electrons in a partly filled degenerate level, so strains that split it were tried too, and led to this state.", "Its Fermi level lies less than 0.1 eV below a gap of about 1.8 eV, with 1 hole between them for every 34 atoms. A functional without exact exchange, or a high symmetry, can spread out a carrier that the real crystal traps."]}, "run_times": {"relaxation_and_ground_state": ["The learned potential PET-OMat, first guess at the structure, which DFT may not use (34 atoms): 14 s on 4 vCPUs (Intel Xeon).", "r²SCAN single point, 26 runs: from 8 s (34 atoms, 4×4×4 k-mesh, light settings) to 76 s (34 atoms, 4×4×4 k-mesh, spin-polarised, light settings) on 16 vCPUs, summing to 9.7 min.", "r²SCAN relaxation, 5 runs (34 atoms, spin-polarised): from 46 s (100 k-points, 8 steps) to 4.4 min (120 k-points, 9 steps) on 16 vCPUs, summing to 11 min.", "r²SCAN single point with band energies, 3 runs (34 atoms, 6×6×6 k-mesh, spin-polarised): from 2.5 min (bands at 45 k-points) to 7.8 min (bands at 97 k-points) on 16 vCPUs, summing to 15 min.", "Together these used 9.8 vCPU-hours."]}}